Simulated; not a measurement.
{"film": "amorphous TiO₂", "guest": "Be", "method": "Plane-wave PAW DFT in our DFT code, at Γ, in fixed periodic cells with one added atom of the guest. Many starts were proposed by a learned potential, and r²SCAN found every structure here, with a cutoff of 330 eV, coarse grids and a held total spin. Energies are single points at those structures, with a free spin and the program's search for lower electronic states, in r²SCAN, r²SCAN+rVV10 and PBEsol at 570 eV, and in HSE06 and DD-PBE0 at 510 eV. (The cutoffs are smooth, and the program's warnings quote their upper ends, 10% higher.) Another method may prefer another site, spin or path than r²SCAN's. DD-PBE0 is PBE0 with 1/ε∞ of exact exchange, here 0.18. A full shell with a wide gap was tested for a magnetic state only in r²SCAN. There is no spin–orbit coupling, and no thermal or zero-point term. A cell's highest filled and lowest empty Kohn–Sham levels are given where they lie at the guest, shifted for its images, which can put them outside the gap.", "cells": "The film is modelled by 6 periodic cells, with no surface, which were chosen from 8 for a low energy and a wide gap. First the learned potential PET-MAD-S 1.6 quenched them from the melt at a median rate of about 50 K/ps, with springs to keep hot anions from pairing. r²SCAN, in an earlier build of our DFT code, then aged each by keeping whichever of over 100 local disturbances lowered it, and r²SCAN+rVV10 relaxed it to zero stress. This record uses 3 of them.", "check_against_measurements": "We found no measured energy of solution or charge level to check these against. Ten ions' bonds in silica, two silicate glasses and As₂Se₃ were a mean of 3.7% from those in X-ray absorption, and mostly too long, which missed our mark of 3%. The measured ions have compensating charges nearby, which these lack, and six are in a glass of another composition.", "known_errors": "Cells scatter by a median 0.14 eV, and in 10 trials another seed's first search moved the stablest energy by a mean of 0.15 eV (each about 6% of a typical one), and at worst by 0.65 eV. In cells four times as large, 9 energies at charge +1 moved by a mean of 0.02 eV (about 1%), 16 at +2 by 0.10 eV (2%), and 10 at higher charges by 0.25 eV (5%), and at worst by 0.53 eV. About a tenth of charged sites have a potential that is centred away from the guest, and can be further off. VASP's r²SCAN, at the same structures, differed from 21 energies of solution by a mean of 0.04 eV (1.5%). A search twice as hard found a site over 0.1 eV lower for 16 of 81 charges, and ended that much higher for 3. Real films have rarer and deeper sites, and other defects, than a few small cells do, and their density may differ.", "film_alone": {"atoms_in_a_cell": {"O": 72, "Ti": 36}, "density_g_per_cm3": 3.83, "r²SCAN_permittivity_at_Γ_as_a_median_of_three_cells": {"static": 33.0, "optical": 5.44}, "gap_at_Γ_eV": {"r²SCAN": 3.01, "r²SCAN+rVV10": 3.01, "PBEsol": 2.63, "HSE06": 4.2, "DD-PBE0": 4.3}}, "definitions": "An energy of solution is that of moving one atom from its own crystal (hcp Be, relaxed in each semilocal method on a dense mesh), or from the vacuum, to the lowest site found in a cell. Any electrons go to or from the middle of that method's gap. A real contact sets another Fermi level, and each eV higher adds the charge × 1 eV, so a negative energy needn't mean that the metal dissolves. A charge is the whole cell's, and needn't be the guest's oxidation state. Its images are corrected by Kumagai and Oba's scheme. Charges from 0 to +2 were tried. A learned potential relaxed over 100 starts in a cell, in its voids and its bonds, and at each charge r²SCAN relaxed the lowest few and some others. In cell 1 r²SCAN also started from low sites found there for Ge and Cu. In cell 2 r²SCAN also started from low sites found there for Cu and Ge. In cell 3 r²SCAN also started from low sites found there for Cu and Ge. The guest replaces no atom, so a slow reaction with the film could end lower. A charge has values only if r²SCAN leaves no loose electron, hole or spin in the film in at least half of the cells, though the film's own bonds may take up or give a pair of electrons. A level under 0 or over the gap lies in a band. Two of the film's atoms count as bonded up to 0.33 Å over their covalent radii's sum, unless both are Si, Ge, B or P and they share two or more N, O or C neighbours. A bond is listed as broken or made only if their distance also changes by over 0.5 Å, and a metal's contacts with metals, Si or Ge aren't listed.", "stablest_charge_at_mid-gap": {"r²SCAN": "+2", "r²SCAN+rVV10": "+2", "PBEsol": "+2", "HSE06": "+2", "DD-PBE0": "+2"}, "its_mean_energy_of_solution_eV": {"from_its_crystal": {"r²SCAN": -5.11, "r²SCAN+rVV10": -5.15, "PBEsol": -4.74}, "from_the_free_atom": {"r²SCAN": -8.91, "r²SCAN+rVV10": -9.04, "PBEsol": -8.72, "HSE06": -9.09, "DD-PBE0": -8.88}}, "methods_agree_on": {"the_sign_from_its_crystal": true, "the_sign_from_the_free_atom": true}, "by_charge": {"+2": {"mean_from_its_crystal_eV": {"r²SCAN": -5.11, "r²SCAN+rVV10": -5.15, "PBEsol": -4.74}, "mean_from_the_free_atom_eV": {"r²SCAN": -8.91, "r²SCAN+rVV10": -9.04, "PBEsol": -8.72, "HSE06": -9.09, "DD-PBE0": -8.88}, "r²SCAN_lowest_sites": {"cell 1": {"from_its_crystal_eV": -5.12, "charge_correction_in_that_eV": 0.19, "film's_bonds_changed": "none", "neighbours_Å": "O 1.58, O 1.65, O 1.65, O 1.69", "guest's_Bader_charge_e": 1.76, "cell's_moment_μB": 0, "atoms_within_3.6_Å_of_the_guest_xyz": "O 0.66 -1.38 -0.40; O -0.53 0.79 -1.35; O -1.30 0.51 0.88; O 1.24 0.98 0.61; Ti 0.19 2.57 0.34; Ti -2.21 1.39 -0.91; Ti 2.71 -0.34 0.69; O 1.74 -1.54 1.97; Ti 0.44 -2.30 -2.01; Ti 0.86 1.29 -2.69; O 2.39 0.88 -1.86; O 0.73 -0.67 -3.01; Ti -1.98 0.07 2.51; O -1.38 -2.64 -1.31; O -0.84 -1.23 3.00; O -1.61 2.98 -0.15; O 0.68 2.93 -1.59; Ti 1.68 -3.02 0.70"}, "cell 2": {"from_its_crystal_eV": -5.11, "charge_correction_in_that_eV": 0.12, "film's_bonds_changed": {"broken": {"Ti–O": 2}, "made": {"Ti–O": 1}}, "neighbours_Å": "O 1.58, O 1.63, O 1.68, O 1.68", "guest's_Bader_charge_e": 1.76, "cell's_moment_μB": 0, "atoms_within_3.6_Å_of_the_guest_xyz": "O 1.26 -0.90 -0.32; O -0.06 -0.20 1.61; O -1.47 -0.35 -0.74; O 0.22 1.46 -0.81; Ti -1.74 1.71 -0.88; Ti 1.40 -1.79 1.36; O 0.24 -0.20 -2.80; O -2.57 1.10 0.81; Ti -1.43 -1.21 -2.51; Ti 1.17 1.61 -2.44; Ti 2.25 -1.28 -1.82; O 0.15 -3.04 1.13; Ti -0.96 0.50 3.07; Ti -3.17 -0.77 0.34; O -2.33 -2.35 0.94; O -1.11 -2.82 -1.77; O 2.76 0.45 -2.24"}, "cell 3": {"from_its_crystal_eV": -5.11, "charge_correction_in_that_eV": 0.18, "film's_bonds_changed": {"broken": {"Ti–O": 1}, "made": {"Ti–O": 1}}, "neighbours_Å": "O 1.60, O 1.62, O 1.68, O 1.68", "guest's_Bader_charge_e": 1.76, "cell's_moment_μB": 0, "atoms_within_3.6_Å_of_the_guest_xyz": "O 1.17 0.59 0.91; O -0.75 -1.37 0.47; O 0.63 -0.23 -1.54; O -1.37 0.85 -0.45; Ti -2.41 -1.01 -0.47; O -1.24 0.73 2.45; Ti 0.57 1.02 2.60; Ti -1.23 0.99 -2.42; Ti 2.27 0.82 -1.64; O 1.83 -2.15 1.13; Ti 0.22 -2.87 1.09; O -2.02 -0.78 -2.33; O -0.38 3.11 0.90; O 1.75 2.49 -1.23; Ti 1.22 -1.76 -2.53; Ti -1.91 2.81 -0.01"}}}}, "charges_with_no_value": {"0": "In r²SCAN an electron lies in the film, away from the guest, in most or all of the cells.", "+1": "In r²SCAN an electron lies in the film, away from the guest, in most or all of the cells."}, "run_times": ["the guest's starting places, by geometry alone, 3 runs: 6 to 13 s each on 4 vCPUs (AMD EPYC 9755).", "relaxations with a learned potential, and not DFT, 18 runs (109 atoms): 8 to 20 s each on one shared H100.", "relaxations at each charge, in r²SCAN at the searches' cutoff, in our DFT code, 3 runs (109 atoms): 36 to 46 s each on one H100.", "relaxations at each charge, in r²SCAN at the searches' cutoff, in our DFT code, 4 runs (109 atoms): 2 to 205 s each on 4 vCPUs (AMD EPYC 9755).", "single points in r²SCAN, then r²SCAN+rVV10, then PBEsol, with the search for lower states, in our DFT code, 6 runs (108 to 109 atoms): 77 to 307 s each on 8 vCPUs (AMD EPYC, AMD EPYC 9755).", "single points in HSE06, then DD-PBE0, with the search for lower states, in our DFT code, 3 runs (108 atoms): 14 to 15 s each on one H200.", "relaxations of the film with the guest taken out, in r²SCAN at the searches' cutoff, in our DFT code, 3 runs (108 atoms): 83 to 95 s each on 4 vCPUs (AMD EPYC 9755).", "single points in HSE06, then DD-PBE0, with the search for lower states, in our DFT code, 3 runs (109 atoms): 16 to 26 s each on one H100.", "single points in r²SCAN, with the search for lower states, in our DFT code, 2 runs (108 atoms): 117 to 171 s each on 8 vCPUs (AMD EPYC 9755).", "the free atom in r²SCAN, in our DFT code (1 atoms): 161 s on 8 vCPUs (AMD EPYC).", "the free atom in r²SCAN+rVV10, in our DFT code (1 atoms): 165 s on 8 vCPUs (AMD EPYC).", "the free atom in PBEsol, in our DFT code (1 atoms): 28 s on 8 vCPUs (AMD EPYC).", "the free atom in HSE06, in our DFT code (1 atoms): 61 s on 8 vCPUs (AMD EPYC).", "the free atom in DD-PBE0, in our DFT code (1 atoms): 47 s on 8 vCPUs (AMD EPYC 9755).", "the guest's own crystal, relaxed in r²SCAN, in our DFT code (2 atoms): 19 s on 8 vCPUs (AMD EPYC).", "the guest's own crystal, relaxed in r²SCAN+rVV10, in our DFT code (2 atoms): 23 s on 8 vCPUs (AMD EPYC).", "the guest's own crystal, relaxed in PBEsol, in our DFT code (2 atoms): 16 s on 8 vCPUs (AMD EPYC)."]}